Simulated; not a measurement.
{"subject": "Diffusion of one Mo adatom on Cu(111) with Ni in a quarter of its top layer", "series": ["Adatoms on Cu(111) with Ni in a quarter of its top layer, in which the adatom changes", "Mo adatoms on Cu(111), with a solute in a quarter of its top layer, in which the solute changes"], "substrate": "The cell has Cu₆₀Ni₄ and one adatom, in 10.07 × 10.07 Å at 60°, and is 21.7 Å high. It was cut from the fcc crystal (a = 3.561 Å in r²SCAN+rVV10), with close-packed rows along x, and its lowest 32 atoms are held. The added element's arrangement is a chosen model, p(2×2), and wasn't compared with others, such as mixed, clustered or misfitted ones. The clean slab was relaxed in each semilocal method, also from one random shake, which found nothing lower by over 0.02 eV. No other reconstruction was tried, whatever the real face does.", "method": {"r²SCAN+rVV10": "Plane-wave PAW in the DFT code, with a cutoff of 510 eV (the middle of a smooth one), 3 × 3 k-points centred on Γ, Gaussian smearing of 0.15 eV extrapolated to zero, and a dipole correction. Spin is collinear, with a free moment. Each site and saddle is converged to 0.03 eV/Å on DFT's own forces, and each saddle's DFT curvature along its path is negative or nearly zero, unless a doubt says otherwise. Forces had an SCF tolerance of 1e-6 eV an atom, which is looser than the default. Each energy had the default, and the program's search for lower electronic states.", "PBEsol": "Converged in the same way at its own lattice constant (+0.1%), with a cutoff of 420 eV. Its points began at r²SCAN+rVV10's, and it had no search of its own for other sites or paths.", "RPBE": "Converged in the same way at its own lattice constant (+3.2%), with a cutoff of 420 eV. Its points began at r²SCAN+rVV10's, and it had no search of its own for other sites or paths.", "search": "The learned potential PET-OMat-S v1.0.0, corrected to this case's 20 r²SCAN+rVV10 points, proposed the structures. From 10 unlike places it found 3 sites and traced 4 paths between sites, and 6 exchanges with one surface atom, of which DFT followed the lowest if it came within about 0.6 eV of the hops. Every energy here is DFT's, but which sites a saddle joins, and the stability of each point in other directions, rest on that corrected potential. An exchange that DFT didn't follow can still end far below the adatom's lowest site.", "left_out": "The energies have no zero-point or thermal part, and no spin–orbit coupling. The cell is neutral, and the surface has no defects but those named."}, "known_errors": ["No measurement on a strained, capped, alloyed or partly covered metal was compared. Against 87 measured barriers on flat faces, mostly of metals, r²SCAN+rVV10's median error is 26% (0.08 eV), more often too high than too low, which misses our mark of 20%. Between cases that share an adatom or a substrate and differ by over 0.1 eV, it has the right order in 169 of 186 pairs, with a mean error of 47% of the mean difference. The measurements have errors too, and those of different laboratories sometimes differ severalfold. On the 67 that all three have, the median errors are 25% in r²SCAN+rVV10, 26% in PBEsol and 19% in RPBE.", "Against 26 measured adsorption energies of metal atoms, nearly all on metals, r²SCAN+rVV10's median error is 26% (0.53 eV; always guessing the measured median gives 15%), and it binds too strongly in 21. That misses our mark of 10%.", "A harder search from other starts, begun on another potential, was made for 24 random cases of this sort. It changed none of 31 barriers by over 0.03 eV, and 2 more had a value in only one of the searches. Rearranged structures are only met by chance, and it met one over 0.1 eV below the usual search's lowest in 1 of those cases. In one its lowest site was 1.6 eV (20%) higher.", "In 15 random cases on flat metals, two more layers with a finer k-mesh and more vacuum changed barriers by a mean of 0.01 eV (2% of their mean size) and at most 0.03 eV, and adsorption energies by a mean of 0.04 eV (1% or less of their mean size) and at most 0.14 eV. In 1 case the larger cell gave no barrier. In one more the two cells' lowest sites were unlike structures, 2.8 eV apart.", "In 11 random cases on flat metals, a wider cell changed barriers by a mean of 0.01 eV (3% of their mean size) and at most 0.07 eV, and adsorption energies by a mean of 0.04 eV (1% of their mean size) and at most 0.11 eV. In one more the two cells' lowest sites were unlike structures, 1.1 eV apart."], "meanings": "An adsorption energy is from the clean slab and the free atom, and is negative where the atom binds. A barrier for hopping is the highest saddle on the lowest route that was found from the adatom's lowest site to a copy of it, less that site's energy. A structure counts as rearranged, and not as a site, if an atom of the slab has left its place, or if the adatom lies over 2 Å below where it would touch the slab from above (by covalent radii).", "energies_eV": {"barrier for hopping, in the easiest direction": {"r²SCAN+rVV10": 0.381, "PBEsol": 0.538, "RPBE": 0.417}, "adsorption energy": {"r²SCAN+rVV10": -2.894, "PBEsol": -3.395, "RPBE": -2.404}}, "agreement_between_methods": ["The barrier for hopping spans 0.157 eV among these 3 methods, or 35% of their mean size.", "The adsorption energy spans 0.991 eV among these 3 methods, or 34% of their mean size.", "They agree on the sign of each energy that more than one of them gives."], "rates_per_second": {"about": "At 25, 100, 250 and 400 °C, for crossing one copy of that saddle from the site that its barrier counts from, by transition-state theory with no tunnelling or recrossing. Every method takes r²SCAN+rVV10's prefactors, which treat the adatom alone, on a held slab, as a quantum harmonic oscillator. The prefactors haven't been checked against measurements, and an error of 0.1 eV in a barrier changes a rate 49-fold at 25 °C and 5.6-fold at 400 °C.", "hopping, in the easiest direction": {"prefactor": "1.3e12, 1.3e12, 1.3e12, 1.3e12 (from vibrations of 1.0, 2.2 and 4.3 THz at the site, and 1.8 and 4.1 THz across the saddle)", "r²SCAN+rVV10": "4.7e5, 9.1e6, 2.7e8, 1.8e9", "PBEsol": "1.0e3, 6.9e4, 8.4e6, 1.2e8", "RPBE": "1.1e5, 3.0e6, 1.2e8, 9.6e8", "fastest_over_slowest": "4.5e2, 1.3e2, 33, 15"}}, "routes_in_r²SCAN+rVV10": {"barrier for hopping, in the easiest direction": "Routes of this height span the whole plane. On the corrected potential one of them has 3 moves, of 1.0, 1.0 and 3.3 Å, and advances by (2.5, 4.4) Å."}, "sites_and_saddles_in_r²SCAN+rVV10": {"lowest site": {"place": "0.5 Å from a bridge", "nearest_neighbours_A": "1 Ni at 2.32, 1 Cu at 2.60, 1 Cu at 2.71", "height_over_the_clean_slab's_outermost_atom_A": 1.93, "most_displaced_atom_of_the_slab": "Ni, by 0.11 Å", "adatom's_Bader_charge_e": 0.42, "adatom's_Hirshfeld_moment_muB": 3.84, "cell's_moment_muB": 4.58, "change_in_the_work_function_eV": -0.82, "atoms_around_the_adatom_A": "Mo 0.00 0.00 0.00; Ni -0.72 -0.64 -2.11; Cu 0.60 1.62 -1.94; Cu 1.84 -0.59 -1.89; Cu -1.91 1.56 -1.87; Cu 0.58 -2.76 -1.88; Cu -3.20 -0.61 -1.91; Cu -1.95 -2.79 -1.92; Cu 3.10 1.58 -1.91; Cu -0.68 0.86 -4.00"}, "saddle of the hop": {"energy_over_the_lowest_site_eV": 0.381, "place": "an hcp hollow (above an atom of the second layer)", "nearest_neighbours_A": "2 Cu at 2.55, 1 Cu at 2.63", "height_over_the_clean_slab's_outermost_atom_A": 2.06, "most_displaced_atom_of_the_slab": "Cu, by 0.07 Å", "adatom's_Bader_charge_e": 0.43, "adatom's_Hirshfeld_moment_muB": 4.25, "cell's_moment_muB": 5.26, "change_in_the_work_function_eV": -0.85, "adatom's_rough_share_of_the_motion_along_the_path": 0.9, "atoms_around_the_adatom_A": "Mo 0.00 0.00 0.00; Cu -1.16 0.84 -2.11; Cu 0.14 -1.43 -2.11; Cu 1.41 0.81 -2.06; Ni -2.36 -1.36 -2.10; Ni 0.14 2.97 -2.12; Ni 2.65 -1.37 -2.11; Cu 0.14 0.08 -4.12"}, "other site 1": {"energy_over_the_lowest_site_eV": 0.006, "place": "0.6 Å from an hcp hollow (above an atom of the second layer)", "nearest_neighbours_A": "1 Ni at 2.31, 1 Cu at 2.64, 1 Cu at 2.65", "height_over_the_clean_slab's_outermost_atom_A": 1.93, "most_displaced_atom_of_the_slab": "Ni, by 0.12 Å", "adatom's_Bader_charge_e": 0.42, "adatom's_Hirshfeld_moment_muB": 3.84, "cell's_moment_muB": 4.57, "change_in_the_work_function_eV": -0.82, "atoms_around_the_adatom_A": "Mo 0.00 0.00 0.00; Ni 0.83 0.47 -2.11; Cu -1.77 0.43 -1.92; Cu -0.50 -1.76 -1.91; Cu -0.48 2.59 -1.88; Cu 2.01 -1.73 -1.88; Cu 2.03 2.63 -1.92; Cu 3.30 0.43 -1.92; Cu -3.01 -1.75 -1.91; Cu -0.49 -0.29 -4.00"}}, "clean_surface": {"work_function_eV": {"r²SCAN+rVV10": 5.0, "PBEsol": 5.02, "RPBE": 4.66}, "top_layer's_d_band_centre_from_the_Fermi_level_eV": {"r²SCAN+rVV10": {"Cu": -2.49, "Ni": -1.05}}}, "free_atom": {"moment_muB": {"r²SCAN+rVV10": 6.0, "PBEsol": 6.0, "RPBE": 6.0}}, "run_times": ["r²SCAN+rVV10 relaxation of a bulk metal in the DFT code (1 atoms): 8 s on 8 vCPUs (AMD EPYC).", "r²SCAN+rVV10 relaxation of a clean slab (64 atoms): 502 s on 16 vCPUs (AMD EPYC).", "search for sites and paths on the learned potential PET-OMat-S v1.0.0 (65 atoms): 190 s on 8 vCPUs (Intel Xeon).", "r²SCAN+rVV10 single points that steer the search in the DFT code, 8 runs (65 atoms): 130 to 480 s each on 16 vCPUs (AMD EPYC, AMD EPYC 9755, Intel Xeon).", "search for sites and paths on the learned potential PET-OMat-S v1.0.0, corrected to the DFT points so far, 4 runs (65 atoms): 149 to 294 s each on 8 vCPUs (AMD EPYC).", "r²SCAN+rVV10 points that settle a minimum, and its search for lower states, in the DFT code, 2 runs (65 atoms): 1,024 to 1,305 s each on 16 vCPUs (Intel Xeon).", "r²SCAN+rVV10 points that settle a saddle, and its search for lower states, in the DFT code (65 atoms): 534 s on 16 vCPUs (AMD EPYC).", "r²SCAN+rVV10 single point of a clean slab, with the search for lower states, in the DFT code (64 atoms): 1,170 s on 16 vCPUs (AMD EPYC).", "r²SCAN+rVV10 states of a free atom in the DFT code (1 atoms): 32 s on 8 vCPUs (AMD EPYC).", "r²SCAN+rVV10 single points for the adatom's vibrations in the DFT code, 2 runs (65 atoms): 984 to 1,006 s each on 16 vCPUs (AMD EPYC, Intel Xeon).", "PBEsol relaxation of a bulk metal in the DFT code (1 atoms): 7 s on 8 vCPUs (AMD EPYC).", "PBEsol relaxation of a clean slab, 2 runs (64 atoms): 30 to 295 s each on 16 vCPUs (AMD EPYC).", "PBEsol single point of a clean slab, with the search for lower states, in the DFT code (64 atoms): 412 s on 16 vCPUs (Intel Xeon).", "PBEsol states of a free atom in the DFT code (1 atoms): 10 s on 8 vCPUs (AMD EPYC).", "PBEsol points that settle a minimum, and its search for lower states, in the DFT code, 2 runs (65 atoms): 430 to 541 s each on 16 vCPUs (AMD EPYC, Intel Xeon).", "PBEsol points that settle a saddle, and its search for lower states, in the DFT code (65 atoms): 468 s on 16 vCPUs (AMD EPYC).", "RPBE relaxation of a bulk metal in the DFT code (1 atoms): 6 s on 8 vCPUs (AMD EPYC).", "RPBE relaxation of a clean slab, 2 runs (64 atoms): 35 to 287 s each on 16 vCPUs (AMD EPYC).", "RPBE single point of a clean slab, with the search for lower states, in the DFT code (64 atoms): 261 s on 16 vCPUs (AMD EPYC).", "RPBE states of a free atom in the DFT code (1 atoms): 9 s on 8 vCPUs (AMD EPYC).", "RPBE points that settle a minimum, and its search for lower states, in the DFT code, 2 runs (65 atoms): 263 to 708 s each on 16 vCPUs (AMD EPYC, Intel Xeon).", "RPBE points that settle a saddle, and its search for lower states, in the DFT code (65 atoms): 295 s on 16 vCPUs (AMD EPYC)."]}